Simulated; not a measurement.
{"formula": "BaZnGa2Si", "space_group": "Imm2", "property": "orbital make-up of the electronic states", "method": {"name": "r²SCAN, with Löwdin's projections of the states", "program": "our DFT code", "known_error": "In our tests on 61 crystals, our DFT code and VASP agreed within 0.05 eV on a centre and 1 point on a share nine times in ten, but another choice of orbitals often changes a share by 10 to 60% of itself, and typically moves a centre by 0.1 eV, or by 0.3 for an early metal's d and 0.7 for a metal's p."}, "notes": ["Our DFT code projects the states on free atoms' orbitals, made orthogonal by Löwdin's method, and our own script averages over energy, so counts and shares are approximate.", "A shell's centre is the mean energy of the middle 80% of its filled states, over all its element's atoms, and its marks are the means around their 10% and 90% points. Its count includes its share of the bonds, so a formally empty shell has one too.", "In our tests against measurement (in arXiv:1505.05245 and arXiv:2007.11150), r²SCAN put the d states of Zn and Cd 1.6 to 3.2 eV too high.", "Energies are from the Fermi level, and states are counted down to −17 eV. A shell may have gaps between its marks, so its centre is a mean and needn't be a level. Weight in a distant band can pull a mark far out, and the centre too.", "Densities of states are of both spins, and are converged to about 5%, except beside narrow peaks and in dips. Those at the Fermi level are averaged over about 0.1 eV, so beside a steep edge they take in its tail.", "The rest of the states lies in shells that aren't named, such as most elements' outer s, or in no orbital, as between the atoms. Most metals' empty p shells aren't projected on, so their neighbours' counts and shares take in part of that weight.", "The empty d shell of Ba is projected on for the shares, and not for the counts.", "The d shell of Ba is wide enough to take in part of the neighbours' states, so its weight at the Fermi level can be too high.", "These states are calculated without spin–orbit coupling, which would split Ba 5p."], "structure": {"cell": {"a": 4.535, "b": 4.535, "c": 10.406}, "sites": [["Ba", "2a", 0, 0, 0], ["Zn", "2b", 0, 0.5, 0.2496], ["Ga", "2a", 0, 0, 0.3786], ["Ga", "2b", 0, 0.5, 0.75], ["Si", "2a", 0, 0, 0.6219]], "relaxed_in": "r²SCAN", "starting_structure": "a calculated one from the Alexandria database"}, "values": {"filled_shells": {"Ba 5p": {"electrons_per_atom": 5.9, "centre_eV": -13.63, "lower_mark_eV": -13.8, "upper_mark_eV": -12.1}, "Zn 3d": {"electrons_per_atom": 10.0, "centre_eV": -7.53, "lower_mark_eV": -7.9, "upper_mark_eV": -7.2}, "Ga 4s": {"electrons_per_atom": 1.2, "centre_eV": -6.65, "lower_mark_eV": -9.7, "upper_mark_eV": -2.5}, "Ga 4p": {"electrons_per_atom": 2.6, "centre_eV": -3.35, "lower_mark_eV": -9.1, "upper_mark_eV": -0.7}, "Si 3p": {"electrons_per_atom": 3.4, "centre_eV": -3.02, "lower_mark_eV": -7.1, "upper_mark_eV": -0.9}}, "states_at_the_fermi_level_per_eV_per_atom": 0.2, "mean_states_per_eV_per_atom_in_ranges_from_the_fermi_level": {"−1.5 to 0 eV": 0.4, "−0.3 to 0 eV": 0.24, "0 to 0.3 eV": 0.19, "0 to 1.5 eV": 0.32}, "shares_at_the_fermi_level_percent": {"Ga 4p": 39, "Si 3p": 20, "Ba 5d": 16, "Ga 4s": 8, "Zn 3d": 1, "the rest": 16}, "states_at_the_fermi_level_per_eV_per_atom_of_its_element": {"Ba 5d": 0.16, "Zn 3d": 0.008, "Ga 4s": 0.038, "Ga 4p": 0.2, "Si 3p": 0.2}}, "ground_state": {"method": "r²SCAN", "program": "our DFT code", "energy_above_hull_meV_per_atom": 28, "magnetic_order": "none"}, "notes_on_the_results": {"notes": ["Within 1.5 eV of the Fermi level the density of states, per eV and atom and averaged over about 0.1 eV, is highest (0.64) at −1.45 eV. It stays above half of that from −1.63 to −0.58 eV, which reaches beyond those 1.5 eV. Within 1.5 eV of the Fermi level it is lowest (0.17) at +0.10 eV."]}, "run_times": {"this_property": ["Our DFT code, r²SCAN single point with density of states, 2 runs (5 atoms, 9×9×9 k-mesh, 16×16×16 k-mesh for the density of states): 24 to 31 s each on 16 vCPUs (AMD EPYC).", "Of these, the runs added for the analysis of the shells (methods run: r²SCAN) used 8.3 vCPU-minutes.", "Of these, the runs added for the analysis of the Fermi level (methods run: r²SCAN) used 6.4 vCPU-minutes.", "A calculation may also rest on runs that weren't added for it."]}}